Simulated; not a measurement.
{"formula": "Cu2GeS3", "space_group": "Imm2", "property": "band gap", "method": {"name": "HSE06, without phonons or spin–orbit coupling, but for the values that name the coupling", "program": "dft", "known_error": "In our tests on 80 compounds of Cu or Ag, HSE06 missed the measured gap by 0.35 eV on average, and was usually too narrow."}, "notes": ["The change that spin–orbit coupling makes to the gap is from HSE06 made self-consistent with it.", "The remaining notes are on the crystal's structure and ground state.", "r²SCAN puts Cu's and Ag's filled d levels too high, so such a compound's gap is typically 0.6 to 1.1 eV too narrow, and can close."], "structure": {"cell": {"a": 3.748, "b": 11.104, "c": 5.277}, "sites": [["Cu", "4d", 0, 0.3334, 0], ["Ge", "2a", 0, 0, 0.0305], ["S", "2b", 0, 0.5, 0.2591], ["S", "4d", 0, 0.1678, 0.2563]], "relaxed_in": "r²SCAN", "starting_structure": "a calculated one from the Materials Project"}, "values": {"band_gap_eV": 0.65, "gap_type": "direct", "valence_top_at": "Γ", "conduction_bottom_at": "Γ", "least_direct_gap_eV": 0.65, "band_gap_with_spin_orbit_eV": 0.65, "least_direct_gap_with_spin_orbit_eV": 0.65}, "measured": ["Measured on Cu2GeS3 (Cc): band gap 1.59 eV (exciton photoluminescence).", "Measured on Cu2GeS3 (Cc): band gap 1.65 eV (powder, 295 K, quantum-efficiency edge)."], "ground_state": {"method": "r²SCAN", "program": "dft", "energy_above_hull_meV_per_atom": 11, "band_gap_eV": 0.0, "magnetic_order": "none"}, "notes_on_the_results": {"notes": ["The structure was relaxed as a metal's, since r²SCAN leaves it no gap."]}, "run_times": {"this_property": ["HSE06 single point with band energies, 2 runs (6 atoms, 135 k-points): 55 s (bands at 2 k-points) and 65 s (bands at 4 k-points) on 16 vCPUs.", "HSE06 single point (6 atoms, 135 k-points): 24 s on 16 vCPUs (Intel Xeon).", "r²SCAN+SOC single point with band energies (6 atoms, 243 k-points, with a search for the band edges): 54 s on 16 vCPUs (Intel Xeon).", "HSE06+SOC single point with band energies, 2 runs (6 atoms, 135 k-points): 2.6 min (bands at 4 k-points) and 5.7 min (bands at 2 k-points) on 16 vCPUs.", "Together these used 3.1 vCPU-hours."]}}